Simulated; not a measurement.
{"formula": "CH8BN", "space_group": "Pnma", "property": "effective masses", "method": {"name": "r²SCAN+rVV10 without spin–orbit coupling or phonons, as the bare bands' conductivity masses, averaged over each edge's carriers at 300 K", "program": "The DFT code and BoltzTraP2 26.3.1", "known_error": "We have no test on crystals of molecules, whose masses depend strongly on the functional, and whose real carriers often hop as small polarons."}, "notes": ["A carrier's mass is the harmonic mean over directions.", "The distance to the next band is the least at one k-point, among the states within 0.1 eV of the edge.", "Coordinates of k are in the reciprocal axes of the conventional cell.", "The remaining notes are on the crystal's structure and ground state.", "In a crystal of molecules, the gap in r²SCAN+rVV10 was typically 35 to 45% narrower than by G₀W₀ in our tests."], "structure": {"cell": {"a": 11.057, "b": 6.29, "c": 4.815}, "sites": [["C", "4c", 0.2107, 0.25, 0.1601], ["H", "4c", 0.2354, 0.25, 0.3792], ["H", "4c", 0.4232, 0.25, 0.6882], ["H", "8d", 0.043, 0.1203, 0.2282], ["H", "8d", 0.0749, 0.092, 0.7023], ["H", "8d", 0.2473, 0.1093, 0.0592], ["B", "4c", 0.0335, 0.25, 0.8137], ["N", "4c", 0.0778, 0.25, 0.1277]], "relaxed_in": "r²SCAN+rVV10", "starting_structure": "a measured one from the Crystallography Open Database"}, "values": {"electron_mass_mₑ": 0.81, "electron_masses_by_direction_mₑ": {"along b": 0.72, "along a": 0.77, "along c": 1.0}, "electron_density_of_states_mass_mₑ": 1.2, "effective_density_of_conduction_states_at_300_K_per_cm3": 3.3e+19, "conduction_bottom_at": "Γ", "distance_to_the_next_conduction_band_eV": 0.0, "hole_mass_mₑ": 2.7, "hole_masses_by_direction_mₑ": {"along b": 1.1, "along c": 8.8, "along a": 8.9}, "hole_density_of_states_mass_mₑ": 5.5, "effective_density_of_valence_states_at_300_K_per_cm3": 3.2e+20, "valence_top_at": "near k = (0, 0, 0.19)", "distance_to_the_next_valence_band_eV": 0.0}, "ground_state": {"method": "r²SCAN+rVV10", "program": "dft", "energy_above_hull_meV_per_atom": 132, "magnetic_order": "none"}, "notes_on_the_results": {"notes": ["The remaining notes are on the crystal's structure and ground state.", "Its volume ends 7% smaller than in the measured structure from which it began. The calculation leaves out thermal and zero-point expansion."]}, "run_times": {"this_property": ["r²SCAN+rVV10 single point with band energies, 5 runs (44 atoms, 24 k-points): from 7 s (bands at 40 k-points) to 16 s (bands at 320 k-points) on 16 vCPUs (AMD EPYC), summing to 65 s.", "r²SCAN+rVV10 single point with band energies (44 atoms, 24 k-points, bands at 1 k-point): 9 s on 4 vCPUs (AMD EPYC).", "BoltzTraP2, band interpolation and Boltzmann transport (44 atoms, 8 bands, 459 irreducible k-points): 4 s on 4 vCPUs (AMD EPYC).", "Together these used 18 vCPU-minutes."]}}